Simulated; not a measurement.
{"formula": "Ti2Fe3Si4", "space_group": "Cmce", "property": "electric field gradients and quadrupole couplings", "method": {"name": "r²SCAN", "program": "dft", "known_error": "In our tests on 74 crystals, none a known magnet or with a U, 83 quadrupole couplings lay typically 10% from the measured ones, but small ones can be far off, and in four salts with nearly degenerate d orbitals Fe's Mössbauer splittings were mostly 1.6 to 3 times too large."}, "notes": ["The gradients are for atoms at rest. Vzz is the tensor's principal value of largest size. A coupling is the size of eQVzz/h, for the isotope's tabulated quadrupole moment Q (Stone, IAEA, INDC(NDS)-0833, 2021). A site's number counts its element's sites in the structure's order.", "The gradients are those of the magnetic state, whose order, uneven filling of the orbitals or slight distortion can give a site a gradient or an asymmetry that the structure's symmetry forbids. Where it makes a site's atoms differ, the largest is given. An NQR line leaves out the hyperfine field of that order, which would split it.", "The remaining notes are on the crystal's structure and ground state.", "r²SCAN puts the magnetic metals Cr, Fe and Co too low in energy beside many of their compounds, so one that has been made can seem unstable, most of all where that element is among its competing phases.", "r²SCAN can give a metal moments that are too large, or that the real one lacks, and can choose the wrong order."], "caution": "Some of these results are doubtful; see the notes after them.", "values": {"sites": {"Ti": {"Vzz_1e21_V_per_m2": -3.51, "asymmetry": 1.0, "isotope": "49Ti", "quadrupole_coupling_size_MHz": 21.0, "highest_NQR_line_MHz": 4.01}, "Fe1": {"Vzz_1e21_V_per_m2": -5.62, "asymmetry": 0.29}, "Fe2": {"Vzz_1e21_V_per_m2": 4.98, "asymmetry": 0.28}, "Si1": {"Vzz_1e21_V_per_m2": 3.46, "asymmetry": 0.63}, "Si2": {"Vzz_1e21_V_per_m2": -1.78, "asymmetry": 0.1}}}, "structure": {"cell": {"a": 4.983, "b": 13.834, "c": 6.56}, "sites": [["Ti", "8f", 0, 0.097, 0.3944], ["Fe", "4a", 0, 0, 0], ["Fe", "8e", 0.25, 0.2642, 0.25], ["Si", "8e", 0.25, 0.4356, 0.25], ["Si", "8f", 0, 0.168, 0.0236]], "relaxed_in": "r²SCAN", "starting_structure": "a guess, made by putting other elements into a known structure and scaling its cell"}, "ground_state": {"method": "r²SCAN", "program": "dft", "energy_above_hull_meV_per_atom": 57, "magnetic_order": "ferromagnetic"}, "notes_on_the_results": {"notes": ["At Fe1, Fe2, Si1 and Si2, a coarser mesh of k-points may change the gradient by up to a quarter, or by 0.04 × 10²¹ V/m² where it is small.", "Where the asymmetry is near 1, Vzz's sign and axis say little."]}, "run_times": {"this_property": ["r²SCAN single point with electric field gradients, 2 runs (18 atoms, spin-polarised): 67 s (420 k-points) and 1.8 min (900 k-points) on 16 vCPUs (Intel Xeon)."]}}